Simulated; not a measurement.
{"formula": "PdPtZn", "space_group": "Pm", "property": "plasma frequency and Fermi velocity", "method": {"name": "r²SCAN", "program": "The DFT code and BoltzTraP2 26.3.1", "known_error": "In our tests on 28 metals, its plasma frequencies missed the measured ones by 13% in the median and were mostly too high, most of all in the magnets Fe and FeSn, at 1.7 and 2.6 times the measured."}, "notes": ["BoltzTraP2 interpolated the bands from 1710 irreducible k-points. The sums over the Fermi surface are at 300 K, without spin–orbit coupling. The plasma frequency is Drude's, unscreened. All electrons are taken to have one mean free path λ, which isn't calculated. Correlations that make electrons heavier are left out."], "values": {"plasma_frequency_eV": 5.7, "rms_fermi_velocity_1e5_m_per_s": 6.82, "resistivity_times_mean_free_path_1e-16_ohm_m2": 10.7, "lowest_plasma_frequency_eV": 4.75, "highest_plasma_frequency_eV": 6.71, "resistivity_times_mean_free_path_along_best_axis_1e-16_ohm_m2": 7.55, "resistivity_times_mean_free_path_along_worst_axis_1e-16_ohm_m2": 15.7}, "structure": {"cell": {"a": 4.604, "b": 2.826, "c": 6.703, "beta": 97.36}, "sites": [["Pd", "1a", 0, 0, 0], ["Pd", "1a", 0.2793, 0, 0.6509], ["Pt", "1a", 0.5608, 0, 0.2964], ["Pt", "1b", 0.7794, 0.5, 0.6487], ["Zn", "1b", 0.0704, 0.5, 0.3274], ["Zn", "1b", 0.4922, 0.5, 0.9698]], "relaxed_in": "r²SCAN", "starting_structure": "a calculated one from the Alexandria database"}, "ground_state": {"method": "r²SCAN", "program": "dft", "energy_above_hull_meV_per_atom": 8, "magnetic_order": "none"}, "notes_on_the_results": {"notes": ["The plasma frequency is 6.71 eV along b, 5.46 at 26° from [101] and 4.75 at 5° from [10−1], with a root mean square of 5.70. On their own k-mesh, these sums have 0.39 states per eV and atom at the Fermi level.", "The resistivity times λ is 7.55 × 10⁻¹⁶ Ω m² along b, 11.9 at 24° from the normal to the bc plane and 15.7 at 8° from [10−1], with a harmonic mean of 10.7."]}, "run_times": {"this_property": ["r²SCAN single point with band energies (6 atoms, 490 k-points, bands at 230 k-points): 29 s on 4 vCPUs (AMD EPYC).", "r²SCAN single point with band energies, 5 runs (6 atoms, 490 k-points): from 15 s (bands at 320 k-points) to 21 s (bands at 855 k-points) on 16 vCPUs (AMD EPYC), summing to 89 s.", "BoltzTraP2, band interpolation and Boltzmann transport, 3 runs (6 atoms, 7 bands): from 10 s (230 irreducible k-points) to 22 s (1,710 irreducible k-points) on 4 vCPUs (AMD EPYC), summing to 45 s.", "Together these used 29 vCPU-minutes."]}}